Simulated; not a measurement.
{"formula": "K5USe5", "space_group": "C2/m", "property": "band gap", "method": {"name": "HSE06, without phonons or spin–orbit coupling", "program": "dft", "known_error": "We have no test on such magnets, and in our tests on four magnetic dioxides of actinides HSE06 missed the measured gap by 0.3 eV on average."}, "notes": ["Whether the gap is direct is judged in the zone of the magnetic cell, which is twice as large as the crystal's primitive cell and folds its bands.", "Spin–orbit coupling, which is left out, splits a partly filled f shell, and may change this gap markedly.", "The remaining notes are on the crystal's structure and ground state.", "A partly filled 5f shell has several states in r²SCAN, and a calculation can end in one that is up to 0.1 eV per atom above the lowest, with another gap and another ranking of the magnetic orders.", "The ground state's moments on uranium are the spins alone, without the orbital moments that spin–orbit coupling brings. The real moments on uranium, and their order, may be quite different, or they may vanish.", "r²SCAN puts the filled 5f levels of uranium too high and the empty ones too low, so the real gap may be much wider than r²SCAN's.", "r²SCAN+rVV10 can choose the wrong magnetic order, or give one to a crystal that really has none."], "caution": "The crystal's structure or ground state is in some doubt; see the notes after the results.", "values": {"band_gap_eV": 2.02, "gap_type": "direct", "least_direct_gap_eV": 2.02, "band_gap_with_spin_orbit_eV": null}, "structure": {"cell": {"a": 14.882, "b": 6.091, "c": 8.825, "beta": 109.22}, "sites": [["K", "2a", 0, 0, 0], ["K", "4i", 0.3034, 0, 0.184], ["K", "4i", 0.3251, 0, 0.6546], ["U", "2c", 0, 0, 0.5], ["Se", "2d", 0, 0.5, 0.5], ["Se", "4i", 0.1341, 0, 0.3529], ["Se", "4i", 0.1419, 0, 0.7955]], "relaxed_in": "r²SCAN+rVV10", "starting_structure": "a calculated one from the Alexandria database"}, "ground_state": {"method": "r²SCAN+rVV10", "program": "dft", "energy_above_hull_meV_per_atom": 47, "band_gap_eV": 1.25, "band_gap_with_spin_orbit_eV": 1.04, "magnetic_order": "antiferromagnetic"}, "notes_on_the_results": {"notes": ["HSE06 with spin–orbit coupling isn't set up here for magnets. The change that the coupling makes in r²SCAN+rVV10 would leave a gap of 1.82 eV, but what it does to this partly filled shell there needn't hold in HSE06.", "The remaining notes are on the crystal's structure and ground state.", "The ground state's band edges weren't searched for again with spin–orbit coupling, so its gap with that may be too wide."]}, "run_times": {"this_property": ["HSE06 single point with band energies, 2 runs (22 atoms, 12 k-points, bands at 8 k-points, spin-polarised): 16 to 19 min each on 32 vCPUs (Intel Xeon).", "PBEsol+U single point, 2 runs (22 atoms, 8 k-points, spin-polarised): 98 s to 4.4 min each on 4 vCPUs (Intel Xeon).", "PBEsol+U single point (22 atoms, 8 k-points, spin-polarised): 90 s on 16 vCPUs (AMD EPYC).", "PBEsol+U search for the lowest filling of the orbitals (22 atoms, 8 k-points, spin-polarised, light settings): 9.8 min on 4 vCPUs (Intel Xeon).", "Together these used 20 vCPU-hours."]}}